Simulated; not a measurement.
{"series": "β-Hydride elimination from X in MoO2X2, in the gas", "what_changes": "the ligand X", "about": "These values are gathered from the members' own records, and the series may have further members that aren't given here. A pair of members is compared in the methods that have both. The methods disagree on it if two put it in opposite orders, each by more than any stated margin, and it's otherwise too close to tell if one is within that margin. Signs are counted likewise. A percentage is null where the mean size is within the margin. Agreement between methods doesn't show that they're right.", "quantities": [{"quantity": "the reaction's enthalpy at 298 K, in kJ/mol", "methods_and_checks": ["Single points, in Gaussian bases, on PBE0-D3(BJ) structures, with shared vibrational and spin–orbit terms. CCSD(T) is in a triple-zeta basis, with MP2's correction to quadruple zeta. A member may never have been made. The check that follows covers only the members that are marked as within it. On 16 measured enthalpies of reductive elimination (of H2, CH4, SiH4 or a halogen, mostly from groups 13 and 14), ωB97M-V is off by a mean of 11 kJ/mol (3.7%), and passes the marks that were set beforehand."], "members": [{"member": "MoO2Et2 (X = Et)", "ωB97M-V": 120.1, "PBE0-D3(BJ)": 135.3, "r²SCAN-D4": 131.8, "ωB97M(2)": 122.2, "CCSD(T)": 117.9}, {"member": "MoO2(NMe2)2 (X = NMe2, dimethylamido)", "ωB97M-V": 161.3, "PBE0-D3(BJ)": 181.4, "r²SCAN-D4": 179.7, "ωB97M(2)": 168.3, "CCSD(T)": 162.9}], "agreement": {"margin": 4.0, "all methods": {"on_each_member's_sign": {"agree": 2, "disagree": 0}, "on_each_pair's_order": {"agree": 1, "disagree": 0}}, "PBE0-D3(BJ) against ωB97M-V": {"on_each_member's_sign": {"agree": 2, "disagree": 0}, "on_each_pair's_order": {"agree": 1, "disagree": 0}, "mean_difference": 17.7, "mean_absolute_difference_as_percent_of_the_mean_size": 12.5, "mean_absolute_difference_in_changes_between_members_as_percent_of_their_mean_size": 11.9}, "r²SCAN-D4 against ωB97M-V": {"on_each_member's_sign": {"agree": 2, "disagree": 0}, "on_each_pair's_order": {"agree": 1, "disagree": 0}, "mean_difference": 15.0, "mean_absolute_difference_as_percent_of_the_mean_size": 10.7, "mean_absolute_difference_in_changes_between_members_as_percent_of_their_mean_size": 16.3}, "ωB97M(2) against ωB97M-V": {"on_each_member's_sign": {"agree": 2, "disagree": 0}, "on_each_pair's_order": {"agree": 1, "disagree": 0}, "mean_difference": 4.55, "mean_absolute_difference_as_percent_of_the_mean_size": 3.2, "mean_absolute_difference_in_changes_between_members_as_percent_of_their_mean_size": 11.9}, "CCSD(T) against ωB97M-V": {"on_each_member's_sign": {"agree": 2, "disagree": 0}, "on_each_pair's_order": {"agree": 1, "disagree": 0}, "mean_difference": -0.3, "mean_absolute_difference_as_percent_of_the_mean_size": 1.4, "mean_absolute_difference_in_changes_between_members_as_percent_of_their_mean_size": 9.2}}}]}